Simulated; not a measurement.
{"formula": "Tl4Ni7(PO4)6", "space_group": "Cm", "property": "orbital make-up of the electronic states", "method": {"name": "r²SCAN+U (U = 2.4 eV on Ni), with Löwdin's projections of the states", "program": "our DFT code", "known_error": "In our tests on eleven compounds of Cr to Ni, VASP's U, which acts on other orbitals than our DFT code's, gave the d states 1 to 9 points more of the valence edge, in one made the lowest empty state another band's, and moved the d states' centre up by up to 0.4 eV and the anion's p down by up to 0.6 in the five where those were compared, while another choice of orbitals often changes a share by 10 to 60% of itself."}, "notes": ["Our DFT code projects the states on free atoms' orbitals, made orthogonal by Löwdin's method, and our own script averages over energy, so counts and shares are approximate.", "A shell's centre is the mean energy of the middle 80% of its filled states, over all its element's atoms, and its marks are the means around their 10% and 90% points. Its count includes its share of the bonds, so a formally empty shell has one too.", "What a shell has below the lowest energy that is counted, as in the 2s bands of N, O and F, is left out, so its count can be short.", "Energies are from the valence-band top, and states are counted down to −12 eV, or −17 for Tl 6s. A shell may have gaps between its marks, so its centre is a mean and needn't be a level. Weight in a distant band can pull a mark far out, and the centre too.", "The U lowers the filled states of the shell that it acts on and raises the empty ones, so these figures depend on its size.", "The shares of the highest filled and the lowest empty state are means over any states that are degenerate with them. Those within 0.3 eV can differ, since a flatter band nearby can outweigh that state.", "The rest of the states lies in shells that aren't named, such as most elements' outer s, or in no orbital, as between the atoms. Most metals' empty p shells aren't projected on, so their neighbours' counts and shares take in part of that weight.", "These states are calculated without spin–orbit coupling, which would split Tl 6p.", "The remaining notes are on the crystal's structure and ground state.", "In our tests on oxides of divalent Mn or Ni, the gap in r²SCAN with a U was mostly too narrow, by up to 1.8 eV.", "With spin–orbit coupling a gap in r²SCAN+U is usually too narrow, so it needn't be nearer the real one than the gap without.", "r²SCAN+U can choose the wrong magnetic order, or give one to a crystal that really has none."], "caution": "The crystal's structure or ground state is in some doubt; see the notes after the results.", "structure": {"cell": {"a": 10.744, "b": 14.313, "c": 6.699, "beta": 103.48}, "sites": [["Tl", "2a", 0, 0, 0], ["Tl", "2a", 0.3855, 0, 0.0252], ["Tl", "4b", 0.1794, 0.3856, 0.9708], ["Ni", "2a", 0.3015, 0, 0.5042], ["Ni", "4b", 0.1275, 0.1897, 0.6783], ["Ni", "4b", 0.298, 0.3797, 0.4945], ["Ni", "4b", 0.4666, 0.1965, 0.3186], ["P", "2a", 0.6009, 0, 0.4962], ["P", "2a", 0.9956, 0, 0.4927], ["P", "4b", 0.209, 0.1924, 0.23], ["P", "4b", 0.3841, 0.2004, 0.7706], ["O", "2a", 0.1105, 0, 0.4008], ["O", "2a", 0.4946, 0, 0.6082], ["O", "2a", 0.7382, 0, 0.6413], ["O", "2a", 0.8646, 0, 0.3329], ["O", "4b", 0.1015, 0.4094, 0.3664], ["O", "4b", 0.1068, 0.2032, 0.357], ["O", "4b", 0.1494, 0.1831, 0.0022], ["O", "4b", 0.2875, 0.2841, 0.7182], ["O", "4b", 0.295, 0.1141, 0.7026], ["O", "4b", 0.3024, 0.2797, 0.2778], ["O", "4b", 0.3039, 0.1102, 0.3018], ["O", "4b", 0.4469, 0.1924, 0.9975], ["O", "4b", 0.4868, 0.21, 0.6428], ["O", "4b", 0.4905, 0.4109, 0.6248]], "relaxed_in": "r²SCAN+U (U = 2.4 eV on Ni)", "starting_structure": "a measured one from the Crystallography Open Database"}, "values": {"filled_shells": {"Tl 6s": {"electrons_per_atom": 1.8, "centre_eV": -2.58, "lower_mark_eV": -5.8, "upper_mark_eV": -0.2}, "Tl 6p": {"electrons_per_atom": 0.6, "centre_eV": -3.75, "lower_mark_eV": -7.0, "upper_mark_eV": -1.1}, "Ni 3d": {"electrons_per_atom": 8.2, "centre_eV": -2.83, "lower_mark_eV": -5.5, "upper_mark_eV": -1.2}, "P 3p": {"electrons_per_atom": 1.0, "centre_eV": -5.76, "lower_mark_eV": -6.9, "upper_mark_eV": -2.8}, "O 2p": {"electrons_per_atom": 5.1, "centre_eV": -3.52, "lower_mark_eV": -6.9, "upper_mark_eV": -0.9}}, "shares_within_0.3_eV_of_the_valence_band_top_percent": {"O 2p": 54, "Tl 6s": 35, "Ni 3d": 7, "Tl 6p": 1, "the rest": 2}, "shares_within_0.3_eV_of_the_conduction_band_bottom_percent": {"Ni 3d": 78, "O 2p": 8, "Tl 6p": 8, "P 3p": 1, "the rest": 4}, "shares_of_the_highest_filled_state_percent": {"O 2p": 55, "Tl 6s": 36, "Ni 3d": 7, "Tl 6p": 1, "the rest": 2}, "shares_of_the_lowest_empty_state_percent": {"Ni 3d": 58, "Tl 6p": 28, "O 2p": 7, "P 3p": 2, "the rest": 5}}, "ground_state": {"method": "r²SCAN+U", "program": "our DFT code", "energy_above_hull_meV_per_atom": 5, "magnetic_order": "antiferromagnetic"}, "notes_on_the_results": {"notes": ["The remaining notes are on the crystal's structure and ground state.", "The ground state's band edges weren't searched for again with spin–orbit coupling, so its gap with that may be too wide."]}, "run_times": {"this_property": ["Our DFT code, r²SCAN+U single point with density of states (82 atoms, 3×3×3 k-mesh, 210-point k-mesh for the density of states, spin-polarised): 39 min on 16 vCPUs (AMD EPYC)."]}}